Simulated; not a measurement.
{"formula": "Y3Ag3Al8", "space_group": "Immm", "property": "relaxed structure and formation energy", "method": {"name": "r²SCAN", "program": "dft", "known_error": "On alloys and other crystals with few anions or none in our tests, it missed measured formation enthalpies by 0.05 eV per atom and volumes by 1.5% on average. Its competing phases and elements may have used any of our builds. Put on one zero, their energies agreed within 0.13 meV per atom in nine of ten, but about one magnetic run in fifty ended in another state."}, "notes": ["A learned potential took the relaxation's first steps, and DFT finished it. No distortion of lower symmetry was looked for, except any that an order of spins or orbitals brings, so the crystal may be unstable against one.", "The hull is built from a list of measured and predicted phases of these elements, in the same method. Most of those were relaxed by a learned potential and then loosely by DFT, which in a few left the potential's cell as it was.", "In our tests the cohesive energies of 22 transition metals missed by 0.4 eV per atom on average, and a compound carries its elements' errors in proportion.", "The states at the Fermi level are averaged over about 0.1 eV.", "A label such as Y1 counts that element's sites, in the structure's order.", "The formation energy is relative to hcp Y (ferromagnetic in r²SCAN, unlike the real metal; the moments lower that metal by about 40 meV per Y atom), fcc Ag and fcc Al.", "Our list of phases has no other structure of this formula, so none was compared."], "values": {"formation_energy_eV_per_atom": -0.413, "energy_above_hull_meV_per_atom": 24, "cohesive_energy_eV_per_atom": 3.96, "band_gap_eV": 0.0, "states_at_fermi_level_per_eV_per_atom": 0.3, "unenhanced_sommerfeld_coefficient_mJ_per_K2_per_mol_of_atoms": 0.71, "density_g_per_cm3": 4.95, "volume_Å3_per_atom": 19.32, "magnetic_order": "none", "dimensions_of_bonding": 3, "is_polar": false, "nearest_neighbours_Å": {"Ag–Al": 2.6, "Al–Al": 2.6, "Y–Al": 3.1}, "neighbours": {"Y1": "12 Al (4 at 3.24 and 8 at 3.26 Å), 4 Ag at 3.65 Å and 2 Y at 3.79 Å", "Y2": "12 Al at 3.10 to 3.59 Å, 4 Ag (2 at 3.22 and 2 at 3.38 Å) and 1 Y at 3.79 Å", "Ag1": "4 Al at 2.71 Å, 4 Ag at 2.92 Å and 4 Y at 3.38 Å [cuboctahedron]", "Ag2": "6 Al (2 at 2.60 and 4 at 2.79 Å), 2 Ag at 2.92 Å and 4 Y (2 at 3.22 and 2 at 3.65 Å)", "Al1": "3 Al (2 at 2.65 and 1 at 2.74 Å), 3 Ag (1 at 2.71 and 2 at 2.79 Å) and 4 Y (2 at 3.16, 1 at 3.24 and 1 at 3.45 Å) [1 more Al at 3.42 Å]", "Al2": "1 Ag at 2.60 Å, 4 Al (1 at 2.60, 2 at 2.65 and 1 at 2.74 Å) and 5 Y (2 at 3.10, 2 at 3.26 and 1 at 3.59 Å)"}, "lowest_mixture_of_other_formulas": [{"formula": "Y3Ag2Al7", "space_group": "R-3m", "share_of_atoms": 0.643, "formation_energy_eV_per_atom": -0.5, "structure_is_by_analogy": true}, {"formula": "YAg2Al3", "space_group": "P6/mmm", "share_of_atoms": 0.321, "formation_energy_eV_per_atom": -0.36, "structure_is_by_analogy": true}, {"formula": "Al", "share_of_atoms": 0.036}], "energy_above_that_mixture_meV_per_atom": 24}, "structure": {"cell": {"a": 4.387, "b": 9.695, "c": 12.72}, "sites": [["Y", "2a", 0, 0, 0], ["Y", "4i", 0, 0, 0.2976], ["Ag", "2d", 0.5, 0, 0.5], ["Ag", "4h", 0, 0.1988, 0.5], ["Al", "8l", 0, 0.2836, 0.1344], ["Al", "8l", 0, 0.366, 0.3407]], "relaxed_in": "r²SCAN", "before_relaxation": {"source": "a calculated one from the Alexandria database", "space_group": "Immm", "cell": {"a": 4.397, "b": 9.753, "c": 12.826}, "sites": [["Y", "2a", 0, 0, 0], ["Y", "4i", 0, 0, 0.2984], ["Ag", "2d", 0.5, 0, 0.5], ["Ag", "4h", 0, 0.2002, 0.5], ["Al", "8l", 0, 0.2837, 0.1356], ["Al", "8l", 0, 0.3668, 0.3402]]}}, "notes_on_the_results": {"notes": ["The relaxed crystal is itself among the listed phases, one from Alexandria.", "No lower state came from starting with parallel or opposed spins."]}, "run_times": {"relaxation_and_ground_state": ["The learned potential PET-MAD, first guess at the structure, which DFT may not use (14 atoms): 13 s on 4 vCPUs (AMD EPYC).", "r²SCAN single point, 4 runs (14 atoms): from 8 s (135 k-points, light settings) to 14 s (40 k-points, spin-polarised) on 4 vCPUs (AMD EPYC), summing to 45 s.", "r²SCAN single point, 9 runs: from 7 s (14 atoms, 135 k-points, spin-polarised, light settings) to 23 s (28 atoms, 96 k-points, spin-polarised, light settings) on 16 vCPUs (AMD EPYC), summing to 2.1 min.", "r²SCAN relaxation (14 atoms, 135 k-points, 5 steps): 8 s on 16 vCPUs (AMD EPYC).", "r²SCAN single point with band energies (14 atoms, 160 k-points, bands at 161 k-points): 12 s on 16 vCPUs (AMD EPYC).", "Together these used 42 vCPU-minutes."]}}